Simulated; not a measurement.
{"formula": "YSc2Ni4Si4", "space_group": "Immm", "property": "relaxed structure and formation energy", "method": {"name": "r²SCAN", "program": "dft", "known_error": "On alloys and other crystals with few anions or none in our tests, it missed measured formation enthalpies by 0.05 eV per atom and volumes by 1.5% on average. Its competing phases and elements may have used any of our builds. Put on one zero, their energies agreed within 0.13 meV per atom in nine of ten, but about one magnetic run in fifty ended in another state."}, "notes": ["A learned potential took the relaxation's first steps, and DFT finished it. No distortion of lower symmetry was looked for, except any that an order of spins or orbitals brings, so the crystal may be unstable against one.", "The hull is built from a list of measured and predicted phases of these elements, in the same method. Most of those were relaxed by a learned potential and then loosely by DFT, which in a few left the potential's cell as it was.", "In our tests the cohesive energies of 22 transition metals missed by 0.4 eV per atom on average, and a compound carries its elements' errors in proportion.", "The states at the Fermi level are averaged over about 0.1 eV.", "A label such as Si1 counts that element's sites, in the structure's order.", "Our list of phases has no other structure of this formula, so none was compared."], "values": {"formation_energy_eV_per_atom": -0.87, "energy_above_hull_meV_per_atom": 23, "cohesive_energy_eV_per_atom": 5.37, "band_gap_eV": 0.0, "states_at_fermi_level_per_eV_per_atom": 0.38, "unenhanced_sommerfeld_coefficient_mJ_per_K2_per_mol_of_atoms": 0.89, "density_g_per_cm3": 5.43, "volume_Å3_per_atom": 14.61, "magnetic_order": "none", "dimensions_of_bonding": 3, "is_polar": false, "nearest_neighbours_Å": {"Ni–Si": 2.34, "Si–Si": 2.38, "Sc–Si": 2.71, "Y–Si": 2.84}, "neighbours": {"Y": "6 Si at 2.84 Å, 8 Ni at 3.24 Å and 4 Sc at 3.65 Å", "Sc": "6 Si (2 at 2.71 and 4 at 2.78 Å), 6 Ni (2 at 2.80 and 4 at 2.85 Å), 1 Sc at 3.21 Å and 2 Y at 3.65 Å [2 more Si at 3.50 Å]", "Ni": "4 Si (1 at 2.34, 2 at 2.39 and 1 at 2.40 Å), 3 Ni (1 at 2.58 and 2 at 2.75 Å), 3 Sc (1 at 2.80 and 2 at 2.85 Å) and 2 Y at 3.24 Å", "Si1": "1 Si at 2.38 Å, 2 Ni at 2.40 Å, 4 Sc at 2.78 Å and 2 Y at 2.84 Å", "Si2": "6 Ni (2 at 2.34 and 4 at 2.39 Å), 2 Sc at 2.71 Å and 1 Y at 2.84 Å"}, "shortest_distances_of_other_pairs_Å": {"Y–Y": 3.86}, "lowest_mixture_of_other_formulas": [{"formula": "ScNiSi", "space_group": "Pnma", "share_of_atoms": 0.545, "formation_energy_eV_per_atom": -0.909, "structure_is_from": "the Materials Project"}, {"formula": "YNi2Si2", "space_group": "I4/mmm", "share_of_atoms": 0.455, "formation_energy_eV_per_atom": -0.873, "structure_is_from": "the Materials Project"}], "energy_above_that_mixture_meV_per_atom": 23}, "structure": {"cell": {"a": 3.864, "b": 6.546, "c": 12.711}, "sites": [["Y", "2a", 0, 0, 0], ["Sc", "4j", 0.5, 0, 0.3736], ["Ni", "8l", 0, 0.3031, 0.3219], ["Si", "4h", 0, 0.1821, 0.5], ["Si", "4i", 0, 0, 0.2236]], "relaxed_in": "r²SCAN", "before_relaxation": {"source": "a calculated one from the Open Quantum Materials Database", "space_group": "Immm", "cell": {"a": 3.875, "b": 6.569, "c": 12.773}, "sites": [["Y", "2a", 0, 0, 0], ["Sc", "4j", 0.5, 0, 0.3743], ["Ni", "8l", 0, 0.3031, 0.3225], ["Si", "4h", 0, 0.1827, 0.5], ["Si", "4i", 0, 0, 0.2234]]}}, "notes_on_the_results": {"notes": ["The formation energy is relative to hcp Y (ferromagnetic in r²SCAN, unlike the real metal; the moments lower that metal by about 40 meV per Y atom), hcp Sc (ferromagnetic in r²SCAN, unlike the real metal; the moments lower that metal by about 40 meV per Sc atom), ferromagnetic fcc Ni and diamond Si.", "No lower state came from starting with parallel or opposed spins."]}, "run_times": {"relaxation_and_ground_state": ["The learned potential PET-OMat, first guess at the structure, which DFT may not use (11 atoms): 9 s on 4 vCPUs (AMD EPYC).", "r²SCAN single point, 7 runs (11 atoms): from 9 s (192 k-points, light settings) to 20 s (192 k-points, spin-polarised, light settings) on 4 vCPUs (AMD EPYC), summing to 1.8 min.", "r²SCAN single point, 4 runs: from 9 s (11 atoms, 648 k-points) to 13 s (22 atoms, 96 k-points, spin-polarised, light settings) on 16 vCPUs (AMD EPYC), summing to 43 s.", "r²SCAN relaxation (11 atoms, 240 k-points, 5 steps): 10 s on 16 vCPUs (AMD EPYC).", "r²SCAN single point with band energies (11 atoms, 300 k-points, bands at 233 k-points): 12 s on 16 vCPUs (AMD EPYC).", "Together these used 25 vCPU-minutes."]}}